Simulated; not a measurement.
{"formula": "As2Se2S", "space_group": "P-1", "property": "orbital make-up of the electronic states", "method": {"name": "r²SCAN+rVV10, with Löwdin's projections of the states", "program": "our DFT code", "known_error": "In our tests on 61 crystals, our DFT code and VASP agreed within 0.05 eV on a centre and 1 point on a share nine times in ten, but another choice of orbitals often changes a share by 10 to 60% of itself, and typically moves a centre by 0.1 eV, or by 0.3 for an early metal's d and 0.7 for a metal's p."}, "notes": ["Our DFT code projects the states on free atoms' orbitals, made orthogonal by Löwdin's method, and our own script averages over energy, so counts and shares are approximate.", "A shell's centre is the mean energy of the middle 80% of its filled states, over all its element's atoms, and its marks are the means around their 10% and 90% points. Its count includes its share of the bonds, so a formally empty shell has one too.", "Energies are from the valence-band top, and states are counted down to −17 eV. A shell may have gaps between its marks, so its centre is a mean and needn't be a level. Weight in a distant band can pull a mark far out, and the centre too.", "The shares of the highest filled and the lowest empty state are means over any states that are degenerate with them. Those within 0.3 eV can differ, since a flatter band nearby can outweigh that state.", "The rest of the states lies in shells that aren't named, such as most elements' outer s, or in no orbital, as between the atoms.", "These states are calculated without spin–orbit coupling, which would split Se 4p."], "caution": "The crystal's structure or ground state is in some doubt; see the notes after the results.", "structure": {"cell": {"a": 3.452, "b": 9.331, "c": 9.917, "alpha": 58, "beta": 80.83, "gamma": 79.01}, "sites": [["As", "2i", -0.2167, 0.1758, 0.3091], ["As", "2i", -0.0229, 0.7608, 0.3604], ["Se", "2i", 0.01, 1.0506, 0.1486], ["Se", "2i", 0.2318, 0.3859, 0.1756], ["S", "2i", 0.4417, 0.3398, 0.7259]], "relaxed_in": "r²SCAN+rVV10", "starting_structure": "a calculated one from the Alexandria database"}, "values": {"filled_shells": {"As 4s": {"electrons_per_atom": 1.8, "centre_eV": -11.06, "lower_mark_eV": -15.5, "upper_mark_eV": -4.0}, "As 4p": {"electrons_per_atom": 2.9, "centre_eV": null, "lower_mark_eV": null, "upper_mark_eV": -1.9}, "Se 4p": {"electrons_per_atom": 4.2, "centre_eV": -3.08, "lower_mark_eV": -7.0, "upper_mark_eV": -0.8}, "S 3p": {"electrons_per_atom": 4.4, "centre_eV": -3.32, "lower_mark_eV": -7.1, "upper_mark_eV": -1.1}}, "shares_within_0.3_eV_of_the_valence_band_top_percent": {"Se 4p": 82, "S 3p": 7, "As 4p": 6, "As 4s": 2, "the rest": 3}, "shares_within_0.3_eV_of_the_conduction_band_bottom_percent": {"As 4p": 39, "Se 4p": 29, "S 3p": 13, "As 4s": 8, "the rest": 11}, "shares_of_the_highest_filled_state_percent": {"Se 4p": 77, "As 4p": 7, "S 3p": 7, "As 4s": 6, "the rest": 3}, "shares_of_the_lowest_empty_state_percent": {"As 4p": 32, "Se 4p": 26, "S 3p": 19, "As 4s": 9, "the rest": 13}}, "ground_state": {"method": "r²SCAN+rVV10", "program": "our DFT code", "energy_above_hull_meV_per_atom": 97, "magnetic_order": "none"}, "notes_on_the_results": {"notes": ["Part of As 4p lies far down, among the s bands, which pull its lower mark down to −11.7 eV, and can pull its centre too, which comes out at −4.63 eV, so neither is given as a value.", "The remaining notes are on the crystal's structure and ground state.", "The crystal's relaxation moved far from the starting structure.", "Another structure of this formula, one from our own calculations in space group P1, whose strongest bonds, judged by their lengths, form layers, lies 96 meV per atom below the crystal.", "At its size, the gap in r²SCAN+rVV10 is typically 20 to 40% too narrow, by our tests, and can be under half the real one."]}, "run_times": {"this_property": ["Our DFT code, r²SCAN+rVV10 single point with density of states (10 atoms, 144 k-points, 784-point k-mesh for the density of states): 46 s on 16 vCPUs (AMD EPYC)."]}}